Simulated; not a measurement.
{"formula": "Sc2SnP", "space_group": "R-3m", "property": "plasma frequency and Fermi velocity", "method": {"name": "r²SCAN", "program": "The DFT code and BoltzTraP2 26.3.1", "known_error": "In our tests on 28 metals, its plasma frequencies missed the measured ones by 13% in the median and were mostly too high, most of all in the magnets Fe and FeSn, at 1.7 and 2.6 times the measured."}, "notes": ["BoltzTraP2 interpolated the bands from 1740 irreducible k-points. The sums over the Fermi surface are at 300 K, without spin–orbit coupling. The plasma frequency is Drude's, unscreened. All electrons are taken to have one mean free path λ, which isn't calculated. Correlations that make electrons heavier are left out."], "structure": {"cell": {"a": 3.686, "c": 22.125}, "sites": [["Sc", "6c", 0, 0, 0.2331], ["Sn", "3a", 0, 0, 0], ["P", "3b", 0, 0, 0.5]], "relaxed_in": "r²SCAN", "starting_structure": "a calculated one from the Alexandria database"}, "values": {"plasma_frequency_eV": 3.63, "rms_fermi_velocity_1e5_m_per_s": 5.54, "resistivity_times_mean_free_path_1e-16_ohm_m2": 21.7, "lowest_plasma_frequency_eV": 2.29, "highest_plasma_frequency_eV": 4.15, "resistivity_times_mean_free_path_along_best_axis_1e-16_ohm_m2": 17.5, "resistivity_times_mean_free_path_along_worst_axis_1e-16_ohm_m2": 42.0}, "ground_state": {"method": "r²SCAN", "program": "dft", "energy_above_hull_meV_per_atom": 31, "magnetic_order": "none"}, "notes_on_the_results": {"notes": ["The plasma frequency is 4.15 eV in the ab plane and 2.29 along c, with a root mean square of 3.63. On their own k-mesh, these sums have 0.36 states per eV and atom at the Fermi level.", "The resistivity times λ is 17.5 × 10⁻¹⁶ Ω m² in the ab plane and 42.0 along c, with a harmonic mean of 21.7."]}, "run_times": {"this_property": ["r²SCAN single point with band energies, 6 runs (4 atoms, 578 k-points): from 9 s (bands at 111 k-points) to 22 s (bands at 598 k-points) on 4 vCPUs (AMD EPYC), summing to 99 s.", "r²SCAN single point with band energies (4 atoms, 578 k-points, bands at 1,740 k-points): 10 s on 16 vCPUs (AMD EPYC).", "BoltzTraP2, band interpolation and Boltzmann transport, 4 runs (4 atoms, 3 bands): from 6 s (111 irreducible k-points) to 26 s (1,740 irreducible k-points) on 4 vCPUs (AMD EPYC), summing to 48 s.", "Together these used 12 vCPU-minutes."]}}